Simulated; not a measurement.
{"formula": "Ca7InN4", "space_group": "Pbam", "property": "Bader charges", "method": {"name": "r²SCAN, with Bader's analysis of the density", "program": "our DFT code", "known_error": "In our tests on over 100 crystals, our DFT code's and VASP's mean charges of an element differed by 0.01 e in the median, and by about 0.3 e at most, in perchlorates, where our DFT code's match a calculation with all the electrons."}, "notes": ["Sites are numbered by element in the order of the structure's list, and are given only where an element's atoms differ by 0.05 e or more.", "A Bader charge is not an oxidation state: in a salt it's usually smaller, and in an alloy it also counts how the atoms share the space.", "Our own script averages the atoms' charges, and gives any maximum of the density on a bond between two like atoms of a non-metal or metalloid to those atoms.", "Electrons between the atoms, as in an electride, count as an atom's unless the density has a maximum there."], "caution": "The crystal's structure or ground state is in some doubt; see the notes after the results.", "values": {"mean_charges_e": {"Ca": 1.37, "In": -1.43, "N": -2.04}, "charges_of_unlike_sites_e": {"Ca1": 1.44, "Ca2": 1.36, "Ca3": 1.36, "Ca4": 1.35}, "mean_basin_volumes_Å3": {"Ca": 14.9, "In": 57.8, "N": 22.2}}, "structure": {"cell": {"a": 11.601, "b": 12.006, "c": 3.603}, "sites": [["Ca", "2a", 0, 0, 0], ["Ca", "4g", 0.2354, 0.1717, 0], ["Ca", "4h", 0.0212, 0.7667, 0.5], ["Ca", "4h", 0.2325, 0.929, 0.5], ["In", "2c", 0, 0.5, 0], ["N", "4g", 0.1411, 0.8322, 0], ["N", "4h", 0.13, 0.1019, 0.5]], "relaxed_in": "r²SCAN", "starting_structure": "a calculated one from the Materials Project"}, "ground_state": {"method": "r²SCAN", "program": "our DFT code", "energy_above_hull_meV_per_atom": 9, "magnetic_order": "antiferromagnetic"}, "notes_on_the_results": {"notes": ["The remaining notes are on the crystal's structure and ground state.", "The crystal's relaxation began in space group P2_12_12 with 24 atoms in the primitive cell, and ended within 0.03 Å of the higher symmetry of space group Pbam.", "Only some starts reach its moments, and DFT often gives such a metal moments that the real one lacks, so this one's may not be real.", "The ground state's bands, in r²SCAN, touch or overlap only slightly, and that functional can close a real gap."]}, "run_times": {"this_property": ["Our DFT code, r²SCAN single point with Bader charges (48 atoms, 90 k-points, spin-polarised): 7.3 min on 16 vCPUs (Intel Xeon)."]}}